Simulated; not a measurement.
{"formula": "PrYbSe3", "space_group": "Cmcm", "property": "plasma frequency and Fermi velocity", "method": {"name": "r²SCAN+rVV10", "program": "Our DFT code and BoltzTraP2 26.3.1", "known_error": "In our tests on 28 metals, its plasma frequencies missed the measured ones by 13% in the median and were mostly too high, most of all in the magnets Fe and FeSn, at 1.7 and 2.6 times the measured."}, "notes": ["BoltzTraP2 interpolated the bands from 876 irreducible k-points. The sums over the Fermi surface are at 300 K, without spin–orbit coupling. The plasma frequency is Drude's, unscreened. All electrons are taken to have one mean free path λ, which isn't calculated. Correlations that make electrons heavier are left out.", "These are the figures of the magnetic order that is given, and can change much with that order.", "The remaining notes are on the crystal's structure and ground state.", "One compound that might be among its lowest competing phases, Pr₄Yb₁₁Se₂₂ (structure by analogy, space group C2/m, with 37 atoms in its primitive cell), went uncalculated, so the energy above the hull may be too low.", "Pr is calculated as trivalent, with its 4f electrons held in the core, so their moment and levels are left out. Its PAW file is pslibrary's, regenerated with an added f projector that was set by agreement with VASP.", "r²SCAN binds trivalent Yb too weakly, by about 0.6 eV for each Yb atom beyond its usual error, and divalent YbCl₂ by 0.4, in our tests against measurement. It also puts Yb's filled 4f levels too high, which narrows the gap of a compound of divalent Yb or closes it.", "The ground state's values with spin–orbit coupling are our DFT code's without it, plus the changes that VASP finds in r²SCAN, since our DFT code can't add it with our PAW files that hold 4f electrons in the core.", "r²SCAN+rVV10 can give a metal moments that are too large, or that the real one lacks, and can choose the wrong order."], "caution": "Some of these results are doubtful; see the notes after them.", "structure": {"cell": {"a": 4.052, "b": 13.069, "c": 9.968}, "sites": [["Pr", "4c", 0, 0.2522, 0.25], ["Yb", "4a", 0, 0, 0], ["Se", "4c", 0, 0.9153, 0.25], ["Se", "8f", 0, 0.3553, 0.5643]], "relaxed_in": "r²SCAN+rVV10", "starting_structure": "a measured one from the Crystallography Open Database"}, "values": {"plasma_frequency_eV": 0.62, "rms_fermi_velocity_1e5_m_per_s": 1.37, "resistivity_times_mean_free_path_1e-16_ohm_m2": 252, "lowest_plasma_frequency_eV": 0.46, "highest_plasma_frequency_eV": 0.77, "resistivity_times_mean_free_path_along_best_axis_1e-16_ohm_m2": 193, "resistivity_times_mean_free_path_along_worst_axis_1e-16_ohm_m2": 385}, "ground_state": {"method": "r²SCAN+rVV10", "program": "our DFT code", "energy_above_hull_meV_per_atom": 31, "magnetic_order_without_the_4f_moments_of_Pr": "antiferromagnetic"}, "notes_on_the_results": {"notes": ["The plasma frequency is 0.77 eV along a, 0.60 along b and 0.46 along c, with a root mean square of 0.62. On their own k-mesh, these sums have 0.21 states per eV and atom at the Fermi level.", "The resistivity times λ is 193 × 10⁻¹⁶ Ω m² along a, 241 along b and 385 along c, with a harmonic mean of 252.", "In this method it has few carriers, whose number rests on a slight overlap of the bands, so these figures are only rough.", "The remaining notes are on the crystal's structure and ground state.", "With an open 4f shell on Yb, the crystal may really have a gap: in our tests r²SCAN left none in NaYbS₂, to which HSE06 gave 2.2 eV.", "Spin–orbit coupling takes the ground state's density of states at the Fermi level from 0.30 to 0.45 per eV per atom."]}, "run_times": {"this_property": ["Our DFT code, r²SCAN+rVV10 single point with band energies, 10 runs (20 atoms, 200 k-points, spin-polarised): from 4.5 min (bands at 50 k-points) to 6.8 min (bands at 292 k-points) on 16 vCPUs (AMD EPYC), summing to 61 min.", "BoltzTraP2, band interpolation and Boltzmann transport, 4 runs (20 atoms, 16 bands): from 3 s (50 irreducible k-points) to 8 s (876 irreducible k-points) on 4 vCPUs (AMD EPYC), summing to 18 s.", "Together these used 16 vCPU-hours."]}}